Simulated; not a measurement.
{"formula": "BaBiO3", "space_group": "Pm-3m", "property": "vacancy", "of": {"defect": "Ba vacancy", "charge": 0}, "method": {"name": "r²SCAN supercell, relaxed in a fixed cell", "program": "dft", "known_error": "In 25 pure metals the vacancy's energy was 0.3 eV from the measured one on average and up to 1.1 eV off; no alloy or metallic compound was checked, and of magnetic compounds only two oxides, whose O vacancies were 0.3 and 0.9 eV too high."}, "notes": ["It is in a supercell of 50 atoms that repeats every 9.8 Å.", "Its cell was run without spin, so no moment was looked for.", "In the compound the chemical potential of Ba is at most its element's, and wherever it is lower, the vacancy costs less by as much.", "The values leave out spin–orbit coupling."], "caution": "Some of these results are doubtful; see the notes after them.", "values": {"formation_energy_with_its_atom_put_in_its_element_eV": 5.93, "the_same_with_no_atom_moved_eV": 7.24, "element_as": "bcc Ba (space group Im-3m)", "change_of_net_moment_muB": null}, "structure": {"cell": {"a": 4.369}, "sites": [["Ba", "1a", 0, 0, 0], ["Bi", "1b", 0.5, 0.5, 0.5], ["O", "3c", 0, 0.5, 0.5]], "relaxed_in": "r²SCAN", "starting_structure": "a calculated one from the Materials Project"}, "ground_state": {"method": "r²SCAN", "program": "dft", "energy_above_hull_meV_per_atom": 27, "magnetic_order": "none"}, "notes_on_the_results": {"notes": ["Another defect let the crystal relax to a form that is 4 meV per atom lower, so the crystal may be unstable, though in a metal so small a gain may come from the sampling of k-points.", "The energy with no atom moved is rough, since it adds the gain by relaxing as found on the relaxation's coarser k-points.", "Relaxing moves the nearest atoms: 12 O by 0.20 Å outwards on average.", "The final run's finer k-points raised the vacancy's energy by 0.10 eV, which is included. The vacancy is set against the supercell relaxed without it, which lies 0.18 eV under the undistorted crystal. A learned potential (PET-OMat) finds the crystal itself ready to distort, as DFT does, so DFT started from the undistorted crystal. Other minima weren't looked for, and one may be lower.", "The remaining notes are on the crystal's structure and ground state.", "The crystal lies 27 meV per atom above another structure of this formula, a measured one (COD 2100570) in space group C2/m.", "By the formula's charges, its Bi has a partly filled s shell, so in the real crystal those ions may split into two valences and open a gap. In our tests BaBiO₃, SrBiO₃ and BiO₂ were metals with one Bi site, but had gaps in lower forms with two."]}, "run_times": {"this_property": ["The learned potential PET-OMat, relaxations of a supercell with a vacancy (49 atoms, 1 defect position): 41 s on 16 vCPUs (AMD EPYC).", "r²SCAN relaxation in a fixed cell, 2 runs (3×3×3 k-mesh, 8 steps): 41 s (50 atoms) and 42 s (49 atoms) on 16 vCPUs (AMD EPYC).", "r²SCAN single point, 2 runs (5 atoms): 7 s (270 k-points) and 32 s (1,800 k-points) on 4 vCPUs (AMD EPYC).", "r²SCAN single point, 3 runs: from 16 s (49 atoms, 3×3×3 k-mesh) to 1.7 min (50 atoms, 180 k-points) on 16 vCPUs (AMD EPYC), summing to 3.6 min.", "Together these used 93 vCPU-minutes.", "Its runs, timed or not, include those on the perfect crystal, but not any shared ones behind its element's energy."]}}